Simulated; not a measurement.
{"formula": "VAs2O7", "space_group": "P2_1", "property": "dielectric response", "method": {"name": "r²SCAN+U (U = 1 eV on V) finite displacements for the vibrations and the Born charges, by forces and Berry phases, and HSE06 perturbation theory for the electronic permittivity, at 0 K, in its magnetic order", "program": "dft", "known_error": "In our tests of this method on magnetic insulators in which HSE06 gave a value, most of them with a U, the electronic permittivity was typically 5% from the measured one (12 crystals, whose mean errors reached 10%), and the static one typically 7% (15, many measured at room temperature, whose mean errors reached 21%)."}, "notes": ["Perturbation theory here doesn't take r²SCAN with spin, so the electronic permittivity is HSE06's, on the same structure.", "The indices and the reflectance, at normal incidence, hold well below the gap and above the vibrations, and the polarisability is by Clausius and Mossotti's relation. A single permittivity is a mean over directions, and the single index and the reflectance follow from the mean electronic permittivity. The principal indices are listed lowest first, and the birefringence is their spread.", "Tensors have x along a and y in the plane of a and b, and a Born tensor is that of the atom at its site's listed position, with a row for each direction of the field. An element's sites are numbered in the structure's order.", "The listed frequencies are harmonic, at Γ and transverse, with each degenerate set given once. Stability away from Γ wasn't calculated.", "The static permittivity is for a cell that keeps its shape, so it leaves out any part from a piezoelectric strain.", "The remaining notes are on the crystal's structure and ground state.", "r²SCAN+U can choose the wrong magnetic order, or give one to a crystal that really has none.", "A U can give moments to a compound with one d electron that really has none, as it does the metal SrVO₃, and VO₂, whose ions really pair."], "caution": "Some of these results are doubtful; see the notes after them.", "values": {"static_permittivity": 12.7, "electronic_permittivity": 3.59, "ionic_permittivity": 9.13, "refractive_index": 1.89, "principal_refractive_indices": [1.833, 1.875, 1.972], "birefringence": 0.138, "reflectance_below_the_gap": 0.095, "electronic_polarisability_Å3_per_formula_unit": 15.2, "static_permittivity_tensor": [[15.5, 0, -2.69], [0, 12.7, 0], [-2.69, 0, 9.98]], "electronic_permittivity_tensor": [[3.82, 0, -0.17], [0, 3.51, 0], [-0.17, 0, 3.43]], "born_charges_e": [{"site": "V", "mean": 5.8, "tensor": [[6.41, 1.76, -0.41], [-1.17, 5.84, -0.15], [-0.97, -0.03, 5.17]]}, {"site": "As1", "mean": 4.47, "tensor": [[4.68, 0.03, -0.57], [-0.74, 4.07, 1.34], [0.15, 0.69, 4.67]]}, {"site": "As2", "mean": 4.37, "tensor": [[4.91, 0.03, -0.15], [-0.94, 4.14, 1.63], [-0.19, 1.38, 4.06]]}, {"site": "O1", "mean": -2.18, "tensor": [[-1.26, 0.39, 0.62], [0.56, -2.3, -1.68], [0.54, -1.82, -2.99]]}, {"site": "O2", "mean": -2.35, "tensor": [[-3.29, -1.75, 1.16], [-1.28, -2.28, 0.92], [0.84, 0.79, -1.5]]}, {"site": "O3", "mean": -2.03, "tensor": [[-2.87, -0.69, -1.14], [-0.8, -1.52, -0.78], [-0.98, -0.7, -1.7]]}, {"site": "O4", "mean": -2.06, "tensor": [[-1.67, 0.73, 0.65], [0.96, -2.81, -1.24], [0.65, -1.21, -1.71]]}, {"site": "O5", "mean": -1.82, "tensor": [[-1.33, 0.1, -0.56], [0.15, -1.38, 0.55], [-0.59, 0.54, -2.75]]}, {"site": "O6", "mean": -2.28, "tensor": [[-2.91, -1.28, 1.18], [-1.17, -2.12, 1.05], [1.19, 0.95, -1.82]]}, {"site": "O7", "mean": -1.92, "tensor": [[-2.67, -0.99, -0.79], [-0.81, -1.65, -0.61], [-0.65, -0.5, -1.43]]}], "infrared_active_frequencies_cm-1": [65, 86, 99, 109, 136, 145, 150, 160, 169, 186, 206, 209, 211, 226, 234, 242, 244, 257, 270, 285, 292, 296, 296, 309, 311, 331, 338, 355, 372, 385, 386, 403, 417, 417, 447, 460, 463, 471, 471, 510, 521, 581, 611, 750, 757, 767, 768, 794, 808, 822, 838, 849, 893, 903, 908, 943, 982], "permittivity_that_each_adds": [0.03, 0.01, 0.0, 0.14, 0.11, 0.02, 0.01, 0.12, 0.0, 0.02, 0.02, 1.09, 0.05, 0.02, 0.15, 0.02, 0.6, 2.48, 0.0, 0.28, 0.05, 0.18, 0.0, 0.41, 0.42, 0.06, 0.16, 0.0, 0.01, 0.0, 0.03, 0.34, 0.05, 0.03, 0.26, 0.01, 0.26, 0.04, 0.16, 0.07, 0.12, 0.07, 0.01, 0.05, 0.24, 0.41, 0.0, 0.08, 0.02, 0.25, 0.13, 0.02, 0.01, 0.0, 0.0, 0.0, 0.0], "other_optical_frequencies_cm-1": [], "highest_polar_longitudinal_frequency_cm-1": 985}, "structure": {"cell": {"a": 4.957, "b": 7.979, "c": 7.265, "beta": 106.88}, "sites": [["V", "2a", 0.2124, 0, 0.2274], ["As", "2a", 0.2184, 0.2722, 0.5931], ["As", "2a", 0.4031, 0.6749, 0.009], ["O", "2a", 0.1099, 0.1698, 0.386], ["O", "2a", 0.0715, 0.8218, 0.3415], ["O", "2a", 0.156, 0.5277, 0.9537], ["O", "2a", 0.2818, 0.8677, 0.0233], ["O", "2a", 0.397, 0.1206, 0.7576], ["O", "2a", 0.3817, 0.1791, 0.1317], ["O", "2a", 0.4179, 0.4414, 0.594]], "relaxed_in": "r²SCAN+U (U = 1 eV on V)", "starting_structure": "a calculated one from the Open Quantum Materials Database"}, "ground_state": {"method": "r²SCAN+U", "program": "dft", "energy_above_hull_meV_per_atom": 7, "magnetic_order": "antiferromagnetic"}, "notes_on_the_results": {"notes": ["Of the 9.13 that the ions add to the mean permittivity, 2.48 comes from the vibration at 257 cm⁻¹ (kinetic energy 68% O, 21% V and 12% As) and 1.09 from that at 209 cm⁻¹ (73% O, 17% V and 10% As). The lowest vibration that adds 0.1 or more is at 109 cm⁻¹ (48% As, 37% O and 15% V), and adds 0.14. The polar vibrations' mean frequency, weighted by what each adds and taken over inverse squares, is 266 cm⁻¹. That leaves out those under 109 cm⁻¹, which together add only 0.04.", "The lowest optical vibration's kinetic energy is 54% As and 42% O, and the highest one's 84% O and 16% As.", "Where the gap without exact exchange is narrow or closed, as it is here, HSE06's electronic permittivity can be far off.", "For comparison, the crystal was relaxed again and calculated wholly in PBEsol, with a U of 2.4 eV on V. Its volume there is 0.6% larger. Its gap on the k-mesh is then 1.42 eV. That gives a mean electronic permittivity of 4.33 and a static one of 14.0, with the lowest vibration at 63 cm⁻¹. That relaxation, and any run in PBEsol with phonons or Berry phases, count in this record's times, but not in its values."]}, "run_times": {"this_property": ["r²SCAN+U finite-difference Γ-point phonons with their ground state (40 atoms, 54 k-points, spin-polarised): 58 min on 16 vCPUs (AMD EPYC).", "r²SCAN+U single point with Berry-phase polarisation, 61 runs (40 atoms, 100 k-points, spin-polarised): 57 s to 3.8 min each on 16 vCPUs, summing to 2.7 h.", "HSE06 single point (40 atoms, 16 k-points, spin-polarised): 30 min on 16 vCPUs (AMD EPYC).", "HSE06 DFPT permittivity and Born charges with their ground state (40 atoms, 16 k-points, further k-points of its own for the field's response, spin-polarised): 17 min on 32 vCPUs (AMD EPYC).", "PBEsol+U single point, 3 runs (40 atoms, spin-polarised): from 18 s (24 k-points) to 40 s (72 k-points) on 16 vCPUs (AMD EPYC), summing to 76 s.", "PBEsol+U search for the lowest filling of the orbitals (40 atoms, 6 k-points, spin-polarised, light settings): 5.0 min on 4 vCPUs (Intel Xeon).", "PBEsol+U relaxation (40 atoms, 24 k-points, spin-polarised, 8 steps): 45 s on 16 vCPUs (AMD EPYC).", "PBEsol+U single point with band energies, 2 runs (40 atoms, 72 k-points, spin-polarised): 62 s (bands at 36 k-points) and 1.7 min (bands at 56 k-points) on 16 vCPUs (AMD EPYC).", "PBEsol+U DFPT Γ-point phonons, permittivity and Born charges with their ground state (40 atoms, 54 k-points, further k-points of its own for the field's response, spin-polarised): 14 min on 16 vCPUs (AMD EPYC).", "Together these used 81 vCPU-hours."]}}